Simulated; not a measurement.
{"formula": "C5H7N3O2", "space_group": "P2_1/c", "property": "orbital make-up of the electronic states", "method": {"name": "r²SCAN+rVV10, with Löwdin's projections of the states", "program": "our DFT code", "known_error": "In our tests on 61 crystals, our DFT code and VASP agreed within 0.05 eV on a centre and 1 point on a share nine times in ten, but another choice of orbitals often changes a share by 10 to 60% of itself, and typically moves a centre by 0.1 eV, or by 0.3 for an early metal's d and 0.7 for a metal's p."}, "notes": ["Our DFT code projects the states on free atoms' orbitals, made orthogonal by Löwdin's method, and our own script averages over energy, so counts and shares are approximate.", "A shell's centre is the mean energy of the middle 80% of its filled states, over all its element's atoms, and its marks are the means around their 10% and 90% points. Its count includes its share of the bonds, so a formally empty shell has one too.", "What a shell has below the lowest energy that is counted, as in the 2s bands of N, O and F, is left out, so its count can be short.", "Energies are from the valence-band top, and states are counted down to −12 eV. A shell may have gaps between its marks, so its centre is a mean and needn't be a level. Weight in a distant band can pull a mark far out, and the centre too.", "The shares of the highest filled and the lowest empty state are means over any states that are degenerate with them. Those within 0.3 eV can differ, since a flatter band nearby can outweigh that state.", "The rest of the states lies in shells that aren't named, such as most elements' outer s, or in no orbital, as between the atoms.", "The remaining notes are on the crystal's structure and ground state.", "In a crystal of molecules, the gap in r²SCAN+rVV10 was typically 35 to 45% narrower than by G₀W₀ in our tests."], "caution": "The crystal's structure or ground state is in some doubt; see the notes after the results.", "structure": {"cell": {"a": 3.708, "b": 7.778, "c": 21.323, "beta": 92.97}, "sites": [["C", "4e", -0.0177, 0.2153, 0.1423], ["C", "4e", 0.1429, 0.0578, 0.1286], ["C", "4e", 0.2111, 0.5887, 0.6705], ["C", "4e", 0.1936, 0.2271, 0.4859], ["C", "4e", 0.4748, 0.6376, 0.1829], ["H", "4e", -0.0634, 0.2119, 0.4595], ["H", "4e", 0.1227, 0.7392, 0.8144], ["H", "4e", 0.2346, 0.5784, 0.2006], ["H", "4e", 0.3556, 0.1763, 0.9637], ["H", "4e", 0.3321, 0.1038, 0.4884], ["H", "4e", 0.3474, 0.1807, 0.2782], ["H", "4e", 0.3867, 0.0487, 0.347], ["O", "4e", 0.1238, 0.5913, 0.7247], ["O", "4e", 0.3797, 0.7175, 0.6428], ["N", "4e", -0.0203, 0.1872, 0.591], ["N", "4e", 0.135, 0.2139, 0.0489], ["N", "4e", 0.2383, 0.0612, 0.0687]], "relaxed_in": "r²SCAN+rVV10", "starting_structure": "a measured one from the Crystallography Open Database"}, "values": {"filled_shells": {"C 2p": {"electrons_per_atom": 2.7, "centre_eV": -4.72, "lower_mark_eV": -8.6, "upper_mark_eV": -1.0}, "H 1s": {"electrons_per_atom": 0.7, "centre_eV": -5.01, "lower_mark_eV": -9.9, "upper_mark_eV": -2.1}, "O 2p": {"electrons_per_atom": 4.4, "centre_eV": -3.25, "lower_mark_eV": -7.1, "upper_mark_eV": -0.6}, "N 2p": {"electrons_per_atom": 3.2, "centre_eV": -3.79, "lower_mark_eV": -9.4, "upper_mark_eV": -0.9}}, "shares_within_0.3_eV_of_the_valence_band_top_percent": {"C 2p": 55, "N 2p": 28, "O 2p": 11, "H 1s": 5, "the rest": 1}, "shares_within_0.3_eV_of_the_conduction_band_bottom_percent": {"N 2p": 40, "C 2p": 34, "O 2p": 20, "H 1s": 2, "the rest": 4}, "shares_of_the_highest_filled_state_percent": {"C 2p": 57, "N 2p": 27, "O 2p": 10, "H 1s": 5, "the rest": 1}, "shares_of_the_lowest_empty_state_percent": {"C 2p": 42, "N 2p": 32, "O 2p": 21, "H 1s": 2, "the rest": 3}}, "ground_state": {"method": "r²SCAN+rVV10", "program": "our DFT code", "energy_above_hull_meV_per_atom": 284, "magnetic_order": "none"}, "notes_on_the_results": {"notes": ["The remaining notes are on the crystal's structure and ground state.", "Its volume ends 10% smaller and its cell's a ends 6% shorter than in the measured structure from which it began. The calculation leaves out thermal and zero-point expansion."]}, "run_times": {"this_property": ["Our DFT code, r²SCAN+rVV10 single point with density of states (68 atoms, 84 k-points, 315-point k-mesh for the density of states): 3.2 min on 16 vCPUs (Intel Xeon)."]}}